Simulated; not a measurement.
{"formula": "CaMgNiH4", "space_group": "P2_13", "property": "band gap under pressure", "method": {"name": "r²SCAN, from cells of slightly less and more volume with the shape and atoms relaxed, at 0 K", "program": "dft", "known_error": "In our tests of r²SCAN on nine mostly stiff crystals without moments, the gap's dE/d ln V was on average 1.0 eV from the measured one and its dE/dP 7 meV per GPa, though a soft crystal's error per GPa can be many times that."}, "notes": ["The remaining notes are on the crystal's structure and ground state.", "The gap in r²SCAN is typically 20 to 30% too narrow, by our tests."], "caution": "Some of these results are doubtful; see the notes after them.", "values": {"gap_slope_with_pressure_meV_per_GPa": 19.1, "gap_slope_with_log_volume_eV": -0.97, "least_direct_gap_slope_with_log_volume_eV": -1.06, "hydrostatic_bulk_modulus_GPa": 50.8}, "structure": {"cell": {"a": 6.697}, "sites": [["Ca", "4a", 0.3212, 0.3212, 0.3212], ["Mg", "4a", 0.6643, 0.6643, 0.6643], ["Ni", "4a", 0.0461, 0.0461, 0.0461], ["H", "4a", 0.9103, 0.9103, 0.9103], ["H", "12b", 0.0483, 0.561, 0.2407]], "relaxed_in": "r²SCAN", "starting_structure": "a calculated one from the Materials Project"}, "ground_state": {"method": "r²SCAN", "program": "dft", "energy_above_hull_meV_per_atom": 0, "band_gap_eV": 2.17, "magnetic_order": "none"}, "notes_on_the_results": {"notes": ["With 2% less and more volume (steps of 0.02 in ln V), and the shape and atoms relaxed, the pressure changes by +1.05 and −0.99 GPa, which is a bulk modulus of 50.8 GPa.", "The r²SCAN gap changes by +18 meV when squeezed and by −21 meV when stretched, so dE/d ln V is −0.97 eV and dE/dP is 19.1 meV per GPa.", "The least direct gap changes by +21 meV when squeezed and by −22 meV when stretched, so its dE/d ln V is −1.06 eV and its dE/dP is 20.8 meV per GPa.", "A slope of under 1 eV in the volume is within the method's error, so even its sign is unsure."]}, "run_times": {"this_property": ["r²SCAN relaxation in a fixed cell, 3 runs (28 atoms, 128 k-points): from 15 s (2 steps) to 21 s (5 steps) on 16 vCPUs (AMD EPYC), summing to 57 s.", "r²SCAN single point with band energies, 3 runs (28 atoms, 32 k-points, bands at 22 k-points): 21 to 25 s each on 4 vCPUs (AMD EPYC), summing to 70 s.", "Together these used 20 vCPU-minutes."]}}